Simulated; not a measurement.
{"formula": "W3Ru3Ir2", "space_group": "Pmmm", "property": "Mössbauer parameters", "of": {"nucleus": "99Ru"}, "method": {"name": "r²SCAN", "program": "dft", "known_error": "In our tests its isomer shifts missed 11 measured ones by 0.06 mm/s on average, of a range of 1.9."}, "notes": ["The parameters are for atoms at rest. Velocities are for the γ ray of 89.4 keV. The coupling is eQVzz, for the excited level's tabulated quadrupole moment Q of +231 mb (Stone, IAEA, INDC(NDS)-0833, 2021). A site's number counts its element's sites in the structure's order.", "The isomer shift is against Ru metal, from the density at the nucleus by a straight line that is fitted to the measured shifts of 11 sites. Four of those are complex ions, which we calculated in salts of our own choice. We haven't compared this nucleus's calculated couplings with measured ones.", "Spin–orbit coupling is left out, which can move the gradients at and beside W and Ir. In our tests it moved some heavy elements' by next to nothing, and Bi's in Bi₂Se₃ by over half."], "values": {"sites": {"Ru1": {"isomer_shift_mm_per_s": -0.05, "quadrupole_coupling_mm_per_s": -0.21, "Vzz_1e21_V_per_m2": -2.71, "asymmetry": 0.01, "Vzz_axis": "along c"}, "Ru2": {"isomer_shift_mm_per_s": -0.06, "quadrupole_coupling_mm_per_s": -0.1, "Vzz_1e21_V_per_m2": -1.33, "asymmetry": 0.7, "Vzz_axis": "along c"}, "Ru3": {"isomer_shift_mm_per_s": -0.03, "quadrupole_coupling_mm_per_s": -0.11, "Vzz_1e21_V_per_m2": -1.38, "asymmetry": 0.22, "Vzz_axis": "along b"}}, "mean_isomer_shift_mm_per_s": -0.04}, "structure": {"cell": {"a": 3.847, "b": 3.88, "c": 7.773}, "sites": [["W", "1a", 0, 0, 0], ["W", "2r", 0, 0.5, 0.2562], ["Ru", "1c", 0, 0, 0.5], ["Ru", "1f", 0.5, 0.5, 0], ["Ru", "1h", 0.5, 0.5, 0.5], ["Ir", "2s", 0.5, 0, 0.2533]], "relaxed_in": "r²SCAN", "starting_structure": "a calculated one from the Alexandria database"}, "ground_state": {"method": "r²SCAN", "program": "dft", "energy_above_hull_meV_per_atom": 81, "magnetic_order": "none"}, "notes_on_the_results": {"notes": ["At Ru2, a coarser mesh of k-points changes the quadrupole coupling by 0.01 mm/s.", "At Ru3, a coarser mesh of k-points changes the quadrupole coupling by 0.01 mm/s.", "By Löwdin's projections, Ru1's d orbitals hold 7.26 electrons, and dxy + dx²−y² − (dxz + dyz)/2 − dz² is −0.09, with z along the axis of Vzz; Ru2's d orbitals hold 7.29 electrons, and dxy + dx²−y² − (dxz + dyz)/2 − dz² is −0.02, with z along the axis of Vzz; Ru3's d orbitals hold 7.27 electrons, and dxy + dx²−y² − (dxz + dyz)/2 − dz² is +0.02, with z along the axis of Vzz. These counts move charge from anions to cations, so they compare only between sites with like neighbours, and to about 0.03 electron. A positive imbalance makes Vzz more positive, but uneven p orbitals, which aren't counted, often outweigh it."]}, "run_times": {"this_property": ["r²SCAN single point with electric field gradients, 2 runs (8 atoms): 11 s (1,568 k-points) and 17 s (3,468 k-points) on 16 vCPUs.", "r²SCAN single point (8 atoms, 800 k-points): 72 s on 4 vCPUs (Intel Xeon).", "Together these used 12 vCPU-minutes."]}}